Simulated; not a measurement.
{"formula": "La3Pd2Ag9", "space_group": "Immm", "property": "relaxed structure and formation energy", "method": {"name": "r²SCAN", "program": "dft", "known_error": "On alloys and other crystals with few anions or none in our tests, it missed measured formation enthalpies by 0.05 eV per atom and volumes by 1.5% on average. Its competing phases and elements may have used any of our builds. Put on one zero, their energies agreed within 0.13 meV per atom in nine of ten, but about one magnetic run in fifty ended in another state."}, "notes": ["The hull is built from a list of measured and predicted phases of these elements, in the same method. Most of those were relaxed by a learned potential and then loosely by DFT, which in a few left the potential's cell as it was.", "In our tests the cohesive energies of 22 transition metals missed by 0.4 eV per atom on average, and a compound carries its elements' errors in proportion.", "The states at the Fermi level are averaged over about 0.1 eV.", "A label such as La1 counts that element's sites, in the structure's order.", "The formation energy is relative to double hcp La, fcc Pd (ferromagnetic in r²SCAN, unlike the real metal; the moments lower that metal by about 10 meV per Pd atom) and fcc Ag.", "Our list of phases has no other structure of this formula, so none was compared."], "structure": {"cell": {"a": 4.668, "b": 9.906, "c": 13.016}, "sites": [["La", "2a", 0, 0, 0], ["La", "4i", 0, 0, 0.3098], ["Pd", "4h", 0, 0.172, 0.5], ["Ag", "2d", 0.5, 0, 0.5], ["Ag", "8l", 0, 0.2756, 0.1221], ["Ag", "8l", 0, 0.3602, 0.334]], "relaxed_in": "r²SCAN", "before_relaxation": {"source": "a calculated one from the Alexandria database", "space_group": "Immm", "cell": {"a": 4.74, "b": 9.994, "c": 13.023}, "sites": [["La", "2a", 0, 0, 0], ["La", "4i", 0, 0, 0.3099], ["Pd", "4h", 0, 0.1697, 0.5], ["Ag", "2d", 0.5, 0, 0.5], ["Ag", "8l", 0, 0.2748, 0.1221], ["Ag", "8l", 0, 0.3604, 0.3344]]}}, "values": {"formation_energy_eV_per_atom": -0.309, "energy_above_hull_meV_per_atom": 48, "cohesive_energy_eV_per_atom": 3.58, "band_gap_eV": 0.0, "states_at_fermi_level_per_eV_per_atom": 0.41, "unenhanced_sommerfeld_coefficient_mJ_per_K2_per_mol_of_atoms": 0.97, "density_g_per_cm3": 8.83, "volume_Å3_per_atom": 21.49, "magnetic_order": "none", "dimensions_of_bonding": 3, "is_polar": false, "nearest_neighbours_Å": {"Ag–Ag": 2.73, "Pd–Ag": 2.85, "La–Pd": 3.01, "La–Ag": 3.16}, "neighbours": {"La1": "12 Ag (4 at 3.16 and 8 at 3.47 Å), 4 Pd at 4.00 Å and 2 La at 4.03 Å", "La2": "2 Pd at 3.01 Å, 14 Ag at 3.30 to 3.66 Å and 1 La at 4.03 Å", "Pd": "8 Ag (2 at 2.85, 4 at 2.87 and 2 at 2.89 Å), 2 La at 3.01 Å and 1 Pd at 3.41 Å", "Ag1": "4 Ag at 2.73 Å, 4 Pd at 2.89 Å and 4 La at 3.40 Å", "Ag2": "5 Ag at 2.73 to 3.18 Å, 2 Pd at 2.87 Å and 4 La (1 at 3.16, 2 at 3.34 and 1 at 3.66 Å)", "Ag3": "4 Ag (2 at 2.75, 1 at 2.77 and 1 at 2.88 Å), 1 Pd at 2.85 Å and 5 La (2 at 3.30, 2 at 3.47 and 1 at 3.58 Å)"}, "lowest_mixture_of_other_formulas": [{"formula": "LaPdAg", "space_group": "Pnma", "share_of_atoms": 0.429, "formation_energy_eV_per_atom": -0.636, "structure_is_by_analogy": true}, {"formula": "La14Ag51", "space_group": "P-6", "share_of_atoms": 0.332, "formation_energy_eV_per_atom": -0.253, "structure_is_from": "the Materials Project"}, {"formula": "Ag", "share_of_atoms": 0.24}], "energy_above_that_mixture_meV_per_atom": 48}, "notes_on_the_results": {"notes": ["DFT reaches this structure both by itself and after a learned potential has taken the relaxation's first steps. No distortion of lower symmetry was looked for, except any that an order of spins or orbitals brings, so the crystal may be unstable against one.", "No lower state came from starting with parallel or opposed spins."]}, "run_times": {"relaxation_and_ground_state": ["The learned potential PET-MAD, first guess at the structure, which DFT may not use (14 atoms): 14 s on 4 vCPUs (AMD EPYC).", "r²SCAN single point, 5 runs (14 atoms): from 17 s (144 k-points, light settings) to 36 s (45 k-points, spin-polarised) on 4 vCPUs (Intel Xeon), summing to 1.9 min.", "r²SCAN single point, 10 runs: from 13 s (14 atoms, 135 k-points, spin-polarised, light settings) to 50 s (28 atoms, 72 k-points, spin-polarised, light settings) on 16 vCPUs (Intel Xeon), summing to 4.3 min.", "r²SCAN relaxation, 3 runs (14 atoms): from 21 s (135 k-points, 6 steps) to 30 s (288 k-points, 5 steps) on 16 vCPUs (Intel Xeon), summing to 72 s.", "r²SCAN relaxation (14 atoms, 48 k-points, 4 steps): 18 s on 4 vCPUs (Intel Xeon).", "r²SCAN single point with band energies (14 atoms, 144 k-points, bands at 148 k-points): 25 s on 16 vCPUs (Intel Xeon).", "Together these used 1.8 vCPU-hours."]}}